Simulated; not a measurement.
{"material": "I4/mcm Mo₅Si₃(101) on P6₃/mmc Ta₂AlC(0001)", "family": "joints between two conductors", "design": {"substrate": "Ta2AlC", "film": "Mo5Si3", "fit": 1}, "method": "One abrupt interface between two stoichiometric slabs in vacuum, at 0 K, with the film strained to the substrate. Indices are on the axes of each space group's standard setting. Each crystal was relaxed beforehand in r²SCAN+rVV10 in VASP. The learned potential PET-MAD ranked its faces and endings, and with D3 chose the arrangement, and but for magnetic metals and some other magnets set the film's thinning and inner displacements and each slab's far face, which DFT holds as they are. r²SCAN+rVV10 in our DFT code (PAW, 480 eV, dipole correction) relaxed up to 6 Å on each side of the interface, and the same atoms of each slab alone, for up to three pairs of endings. The values are those of the pair with the highest work of separation less the cost of its two cuts, which is the potential's less what the bare slabs gain in DFT.", "check_against_measurements": {"summary": "The works were compared with published values for 30 pairs. The 6 pairs of solid elements, whose values rest on estimated surface energies, were 0.27 J/m² off (root mean square), but the 24 of a metal on a carbide, nitride or boride, mostly measured as liquid drops and then raised by 28% (the median by which the solid metals' calculated surface energies exceed their liquids' measured surface tensions), were 1.3 J/m² too high on average, and their differences hardly beat predicting none (1.15 against 1.26 J/m²). The work functions of 41 faces, nearly all of elements, were 0.31 eV off, and 0.11 eV too low on average. Works between other compounds, and the distance, are unchecked. About a fifth of the library was added after this comparison: most of its magnets, ordered alloys and semimetals, every crystal of over 24 atoms, and those with Pr, Nd or a noble gas.", "properties": {"work of separation": {"bar": "missed, with an error in a change of 1.18 J/m², against a bar of 0.45 and 1.44 for predicting no change", "least_change_taken_as_resolved": "1.45 J/m²"}, "contact potential": {"bar": "missed, with an error in a change of 0.41 eV, against a bar of 0.30 and 0.82 for predicting no change", "least_change_taken_as_resolved": "0.45 eV"}}}, "warnings": ["Nothing tests how far the two crystals would react in time, or whether this interface could be grown. Other faces, endings or oxygen contents can give very different values."], "substrate": {"formula": "Ta2AlC", "space_group": "P6_3/mmc", "lattice_lengths_A": [3.068, 3.068, 13.912], "face": "(0001)", "cells_in_the_ending": 1, "outer_planes_before_relaxing": "Ta, C at 1.3 Å, Ta at 2.5 Å", "on_the_relaxed_bare_face": "each element's outermost atom lies at a depth of 0.0 Å for Ta, 1.2 Å for C and 4.7 Å for Al", "bare_work_function_eV": 5.15}, "film": {"formula": "Mo5Si3", "space_group": "I4/mcm", "lattice_lengths_A": [9.634, 9.634, 4.892], "face": "(101)", "cells_in_the_ending": 1, "outer_planes_before_relaxing": "Mo, MoSi at 0.5 Å, Mo₂Si at 0.8 Å, Si at 1.1 Å", "on_the_relaxed_bare_face": "each element's outermost atom lies at a depth of 0.0 Å for Mo and 0.2 Å for Si", "note": "The lattice lengths are the unstrained crystal's, and the bare levels the strained film's.", "bare_work_function_eV": 4.7}, "fit": "2 cells of Mo₅Si₃(101) on 12 of Ta₂AlC(0001), with [010] along [1-210], in 97.8 Å² and 192 atoms; the film is strained by −1.6% and −4.5% in the plane and +2.6% along its normal", "values": {"work_of_separation_J_per_m2": 5.0, "shortest_distance_across_A": 2.49, "contact_potential_eV": -0.45}, "standard_errors": {"work_of_separation_J_per_m2": 0.05, "contact_potential_eV": 0.06, "shortest_distance_across_A": 0.01}, "definitions": {"work_of_separation_J_per_m2": "The energy to part the interface into two relaxed slabs, with the film still strained.", "shortest_distance_across_A": "The shortest distance between an atom of the substrate and one of the film.", "contact_potential_eV": "The film's work function less the substrate's, on the bare faces that join.", "standard_errors": "Rough allowances for tied endings, a field in a slab, charge in r²SCAN's bands or a semimetal's gap on the k-mesh. They aren't statistical, and leave out the method's own error."}, "search": ["the learned potential PET-MAD, with D3's dispersion, relaxed 96 placings of 6 pairs of endings, and has a work of separation of 5.24 J/m² for this one", "Ta₂AlC ends, before relaxing and in one cell of its face, in Ta, C at 1.3 Å, Ta at 2.5 Å", "Mo₅Si₃ ends, before relaxing and in one cell of its face, in Mo, MoSi at 0.5 Å, Mo₂Si at 0.8 Å, Si at 1.1 Å"], "other_endings": ["in the same DFT with Mo₅Si₃ ending in MoSi, Mo₂Si at 0.4 Å, Si at 0.7 Å, Mo at 1.1 Å, which ranks 0.07 J/m² behind: contact potential −0.58 eV and work of separation 5.11 J/m², with a bare work function of 4.57 eV for Mo₅Si₃ and Si–Ta nearest across (its joined cell's furthest atom, of Si, moved 0.39 Å)", "in the same DFT with Mo₅Si₃ ending in Mo, Mo at 0.7 Å, MoSi at 1.2 Å, Mo₂Si at 1.5 Å, which ranks 0.47 J/m² behind: contact potential −0.92 eV and work of separation 4.72 J/m², with a bare work function of 4.23 eV for Mo₅Si₃ and Si–Ta nearest across (its joined cell's furthest atom, of Si, moved 0.74 Å)", "another pair of endings ties with the first, in this ranking or in the potential's alone, so its values could have come first"], "bonding": "shortest distance across 2.49 Å (Mo–Ta, the film's atom first); contacts within 1.17 times their covalent radii and 0.7 Å of both atoms' shortest: Mo–Ta 24.5 per nm² at 2.49–3.51 Å, Si–Ta 13.3 per nm² at 2.56–3.04 Å", "structure": {"cell_A": [[-4.602, -7.97, 0.0], [9.204, -5.314, 0.0], [0.0, 0.0, 40.32]], "symbols": "Al Ta C Ta Al Ta C Ta Al Ta C Ta Al Ta C Ta Al Ta C Ta Al Ta C Ta Al Ta C Ta Al Ta C Ta Al Ta C Ta Al Ta C Ta Al Ta C Ta Al Ta C Ta Al Ta C Ta Al Ta C Ta Al Ta C Ta Al Ta C Ta Al Ta C Ta Al Ta C Ta Al Ta C Ta Al Ta C Ta Al Ta C Ta Al Ta C Ta Al Ta C Ta Al Ta C Ta Mo Si Mo Mo Si Mo Si Mo Mo Si Mo Mo Si Mo Si Mo Mo Si Mo Mo Si Mo Si Mo Mo Si Mo Mo Si Mo Si Mo Mo Si Mo Mo Si Mo Si Mo Mo Si Mo Mo Si Mo Si Mo Mo Si Mo Mo Si Mo Si Mo Mo Si Mo Mo Si Mo Si Mo Mo Si Mo Mo Si Mo Si Mo Mo Si Mo Mo Si Mo Si Mo Mo Si Mo Mo Si Mo Si Mo Mo Si Mo Mo Si Mo Si Mo", "substrate_atoms": 96, "positions_from_the_learned_potential_A": [[-1.53, -6.2, 7.28], [-0.0, -7.08, 9.51], [-1.53, -7.97, 10.76], [-1.53, -6.2, 12.03], [0.0, -7.08, 14.25], [-1.53, -6.17, 16.43], [-1.51, -7.91, 17.68], [0.03, -7.06, 18.94], [6.14, -8.86, 7.28], [-1.54, -4.43, 9.51], [-3.07, -5.31, 10.76], [6.14, -8.86, 12.03], [-1.53, -4.43, 14.25], [6.15, -8.85, 16.46], [-3.05, -5.32, 17.68], [-1.55, -4.42, 19.06], [3.07, -8.86, 7.28], [4.6, -9.74, 9.51], [3.07, -10.63, 10.76], [3.07, -8.86, 12.03], [4.6, -9.74, 14.25], [3.05, -8.86, 16.43], [3.02, -10.68, 17.64], [4.55, -9.84, 18.8], [1.53, -6.2, 7.28], [3.07, -7.08, 9.51], [1.53, -7.97, 10.76], [1.53, -6.2, 12.03], [3.07, -7.08, 14.25], [1.55, -6.19, 16.46], [1.55, -7.95, 17.7], [3.11, -7.08, 19.0], [0.0, -3.55, 7.28], [1.53, -4.43, 9.51], [0.0, -5.31, 10.76], [0.0, -3.54, 12.03], [1.53, -4.43, 14.25], [-0.01, -3.53, 16.47], [-0.02, -5.3, 17.7], [1.55, -4.41, 18.88], [7.67, -6.2, 7.28], [-0.0, -1.77, 9.51], [-1.53, -2.66, 10.76], [7.67, -6.2, 12.03], [0.0, -1.77, 14.25], [7.68, -6.22, 16.52], [-1.53, -2.67, 17.78], [0.05, -1.84, 19.12], [4.6, -6.2, 7.28], [6.13, -7.08, 9.51], [4.6, -7.97, 10.76], [4.6, -6.2, 12.03], [6.14, -7.08, 14.25], [4.62, -6.19, 16.49], [4.58, -7.99, 17.69], [6.09, -7.1, 19.02], [3.07, -3.55, 7.28], [4.6, -4.43, 9.51], [3.07, -5.31, 10.76], [3.07, -3.54, 12.03], [4.6, -4.43, 14.25], [3.1, -3.55, 16.47], [3.12, -5.31, 17.74], [4.59, -4.41, 19.23], [1.53, -0.89, 7.28], [-1.54, -9.74, 9.51], [1.53, -2.66, 10.76], [1.53, -0.89, 12.03], [-1.53, -9.74, 14.25], [-3.08, -8.84, 16.45], [1.53, -2.63, 17.69], [-1.5, -9.68, 18.88], [4.6, -11.52, 7.28], [-3.07, -7.08, 9.51], [-4.6, -7.97, 10.76], [4.6, -11.51, 12.03], [-3.07, -7.08, 14.25], [4.61, -11.56, 16.43], [0.02, -0.03, 17.77], [-3.07, -7.08, 18.96], [6.14, -3.55, 7.28], [3.07, -12.4, 9.51], [6.14, -5.31, 10.76], [6.14, -3.54, 12.03], [3.07, -12.4, 14.25], [6.1, -3.58, 16.46], [6.11, -5.3, 17.77], [3.06, -12.39, 18.96], [0.0, -8.86, 7.28], [1.53, -9.74, 9.51], [0.0, -10.63, 10.76], [0.0, -8.86, 12.03], [1.53, -9.74, 14.25], [0.01, -8.86, 16.44], [4.63, -2.68, 17.75], [1.54, -9.71, 18.96], [4.89, -3.47, 33.04], [1.15, -0.71, 32.82], [2.73, -9.73, 32.55], [5.07, -11.64, 32.63], [0.35, -8.95, 32.8], [-1.45, -7.27, 32.22], [0.3, -5.53, 32.39], [2.9, -2.25, 31.8], [1.47, -7.37, 31.14], [4.18, -4.19, 30.64], [1.2, -10.37, 30.5], [4.02, -11.23, 30.39], [-0.55, -8.57, 30.31], [-3.04, -7.93, 30.17], [3.1, -8.89, 29.97], [-0.58, -6.17, 29.55], [3.09, -2.43, 28.91], [1.71, -6.35, 28.5], [0.95, -8.64, 28.24], [3.1, -10.67, 28.12], [-1.5, -8.01, 28.1], [-3.27, -6.2, 28.0], [5.24, -3.07, 27.74], [1.03, -1.23, 27.35], [-0.38, -6.29, 26.67], [2.31, -3.12, 26.28], [-0.67, -9.28, 26.03], [2.15, -10.12, 25.87], [-2.47, -7.48, 25.9], [2.0, -5.52, 25.79], [1.23, -7.8, 25.47], [4.46, -3.75, 25.15], [1.23, -1.35, 24.44], [-0.17, -5.27, 24.04], [-0.95, -7.56, 23.84], [1.28, -9.54, 23.56], [-3.39, -6.94, 23.65], [1.76, -3.8, 23.57], [3.43, -1.99, 23.43], [1.49, -6.78, 22.94], [4.64, -3.93, 22.3], [2.48, -8.48, 21.37], [-2.66, -8.15, 21.46], [0.06, -9.12, 21.28], [4.79, -11.69, 21.15], [2.41, -10.99, 21.35], [-0.61, -6.73, 21.4], [2.52, -2.82, 21.13], [-2.01, -4.8, 33.04], [3.45, -7.35, 32.82], [0.43, -3.09, 32.55], [2.77, -5.0, 32.63], [7.25, -7.62, 32.8], [5.46, -5.94, 32.22], [7.2, -4.21, 32.39], [5.2, -8.89, 31.8], [8.37, -6.04, 31.14], [-2.73, -5.52, 30.64], [-1.1, -3.73, 30.5], [1.72, -4.59, 30.39], [6.36, -7.24, 30.31], [3.87, -6.6, 30.17], [0.8, -2.25, 29.97], [6.33, -4.84, 29.55], [5.39, -9.07, 28.91], [8.62, -5.02, 28.5], [7.85, -7.31, 28.24], [0.8, -4.03, 28.12], [5.4, -6.69, 28.1], [3.63, -4.87, 28.0], [-1.66, -4.4, 27.74], [3.33, -7.87, 27.35], [6.52, -4.96, 26.67], [4.61, -9.76, 26.28], [6.23, -7.95, 26.05], [-0.14, -3.49, 25.9], [4.45, -6.15, 25.9], [4.3, -12.16, 25.78], [8.14, -6.47, 25.5], [-2.44, -5.1, 25.15], [3.54, -7.99, 24.44], [6.71, -3.89, 24.02], [5.99, -6.21, 23.84], [-1.07, -2.94, 23.67], [3.51, -5.59, 23.71], [4.09, -10.46, 23.59], [5.71, -8.61, 23.47], [8.35, -5.4, 22.93], [-2.31, -5.21, 22.29], [0.35, -1.97, 21.87], [4.36, -6.76, 21.63], [7.17, -7.75, 21.39], [2.52, -5.28, 21.11], [0.15, -4.39, 21.33], [6.4, -5.4, 21.16], [4.9, -9.16, 21.18]], "relaxed_positions_A": [[-1.53, -6.2, 7.28], [-0.0, -7.08, 9.51], [-1.53, -7.97, 10.76], [-1.53, -6.2, 12.03], [0.0, -7.08, 14.25], [-1.52, -6.18, 16.46], [-1.51, -7.91, 17.7], [0.02, -7.05, 18.97], [6.14, -8.86, 7.28], [-1.54, -4.43, 9.51], [-3.07, -5.31, 10.76], [6.14, -8.86, 12.03], [-1.53, -4.43, 14.25], [6.16, -8.84, 16.49], [-3.06, -5.32, 17.7], [-1.56, -4.4, 19.06], [3.07, -8.86, 7.28], [4.6, -9.74, 9.51], [3.07, -10.63, 10.76], [3.07, -8.86, 12.03], [4.6, -9.74, 14.25], [3.06, -8.86, 16.44], [3.03, -10.68, 17.65], [4.54, -9.83, 18.83], [1.53, -6.2, 7.28], [3.07, -7.08, 9.51], [1.53, -7.97, 10.76], [1.53, -6.2, 12.03], [3.07, -7.08, 14.25], [1.55, -6.19, 16.46], [1.54, -7.94, 17.7], [3.1, -7.08, 18.98], [0.0, -3.55, 7.28], [1.53, -4.43, 9.51], [0.0, -5.31, 10.76], [0.0, -3.54, 12.03], [1.53, -4.43, 14.25], [-0.0, -3.52, 16.48], [-0.02, -5.3, 17.72], [1.54, -4.42, 18.89], [7.67, -6.2, 7.28], [-0.0, -1.77, 9.51], [-1.53, -2.66, 10.76], [7.67, -6.2, 12.03], [0.0, -1.77, 14.25], [7.68, -6.22, 16.53], [-1.52, -2.66, 17.8], [0.04, -1.84, 19.14], [4.6, -6.2, 7.28], [6.13, -7.08, 9.51], [4.6, -7.97, 10.76], [4.6, -6.2, 12.03], [6.14, -7.08, 14.25], [4.62, -6.19, 16.5], [4.59, -7.99, 17.71], [6.1, -7.08, 19.04], [3.07, -3.55, 7.28], [4.6, -4.43, 9.51], [3.07, -5.31, 10.76], [3.07, -3.54, 12.03], [4.6, -4.43, 14.25], [3.1, -3.54, 16.49], [3.12, -5.31, 17.74], [4.59, -4.42, 19.26], [1.53, -0.89, 7.28], [-1.54, -9.74, 9.51], [1.53, -2.66, 10.76], [1.53, -0.89, 12.03], [-1.53, -9.74, 14.25], [-3.07, -8.85, 16.48], [1.53, -2.63, 17.72], [-1.51, -9.68, 18.91], [4.6, -11.52, 7.28], [-3.07, -7.08, 9.51], [-4.6, -7.97, 10.76], [4.6, -11.51, 12.03], [-3.07, -7.08, 14.25], [4.61, -11.55, 16.44], [0.02, -0.03, 17.77], [-3.07, -7.07, 18.97], [6.14, -3.55, 7.28], [3.07, -12.4, 9.51], [6.14, -5.31, 10.76], [6.14, -3.54, 12.03], [3.07, -12.4, 14.25], [6.1, -3.57, 16.48], [6.11, -5.3, 17.78], [3.06, -12.38, 18.96], [0.0, -8.86, 7.28], [1.53, -9.74, 9.51], [0.0, -10.63, 10.76], [0.0, -8.86, 12.03], [1.53, -9.74, 14.25], [0.01, -8.85, 16.46], [4.62, -2.67, 17.76], [1.54, -9.69, 18.96], [4.87, -3.48, 33.14], [1.14, -0.72, 32.91], [2.71, -9.74, 32.65], [5.05, -11.65, 32.73], [0.33, -8.96, 32.9], [-1.46, -7.28, 32.32], [0.28, -5.54, 32.49], [2.89, -2.26, 31.9], [1.45, -7.37, 31.24], [4.16, -4.2, 30.74], [1.18, -10.38, 30.59], [4.0, -11.24, 30.49], [-0.56, -8.58, 30.41], [-3.05, -7.94, 30.27], [3.08, -8.9, 30.07], [-0.59, -6.18, 29.65], [3.07, -2.44, 29.01], [1.7, -6.36, 28.59], [0.93, -8.65, 28.34], [3.08, -10.68, 28.22], [-1.52, -8.02, 28.2], [-3.29, -6.21, 28.1], [5.23, -3.08, 27.84], [1.01, -1.24, 27.44], [-0.4, -6.29, 26.77], [2.29, -3.13, 26.38], [-0.69, -9.3, 26.11], [2.13, -10.13, 25.94], [-2.47, -7.49, 25.98], [1.99, -5.54, 25.89], [1.19, -7.82, 25.55], [4.45, -3.77, 25.23], [1.23, -1.37, 24.51], [-0.2, -5.27, 24.08], [-0.96, -7.58, 23.91], [1.29, -9.54, 23.59], [-3.38, -6.96, 23.69], [1.77, -3.85, 23.65], [3.43, -2.0, 23.46], [1.49, -6.82, 23.06], [4.61, -3.96, 22.33], [2.45, -8.44, 21.29], [-2.66, -8.18, 21.47], [0.04, -9.16, 21.3], [4.79, -11.74, 21.18], [2.42, -10.97, 21.35], [-0.59, -6.75, 21.44], [2.53, -2.86, 21.17], [-2.03, -4.81, 33.14], [3.44, -7.36, 32.91], [0.41, -3.09, 32.65], [2.75, -5.01, 32.73], [7.23, -7.63, 32.9], [5.44, -5.95, 32.32], [7.18, -4.21, 32.49], [5.19, -8.9, 31.9], [8.35, -6.04, 31.24], [-2.74, -5.53, 30.74], [-1.12, -3.73, 30.59], [1.7, -4.6, 30.49], [6.34, -7.25, 30.41], [3.85, -6.61, 30.27], [0.78, -2.26, 30.07], [6.31, -4.85, 29.65], [5.38, -9.08, 29.01], [8.6, -5.03, 28.59], [7.83, -7.32, 28.34], [0.78, -4.04, 28.22], [5.38, -6.69, 28.2], [3.61, -4.88, 28.1], [-1.68, -4.4, 27.84], [3.31, -7.88, 27.44], [6.51, -4.97, 26.77], [4.6, -9.77, 26.38], [6.21, -7.97, 26.12], [-0.16, -3.5, 25.97], [4.44, -6.16, 25.99], [4.29, -12.19, 25.88], [8.13, -6.5, 25.57], [-2.46, -5.12, 25.23], [3.51, -8.01, 24.55], [6.69, -3.88, 24.05], [5.98, -6.21, 23.94], [-1.09, -2.95, 23.71], [3.51, -5.63, 23.76], [4.1, -10.48, 23.71], [5.69, -8.61, 23.5], [8.35, -5.41, 23.05], [-2.31, -5.22, 22.32], [0.34, -1.98, 21.9], [4.38, -6.78, 21.63], [7.17, -7.77, 21.43], [2.48, -5.36, 21.14], [0.14, -4.4, 21.36], [6.43, -5.4, 21.19], [4.88, -9.21, 21.22]], "largest_force_eV_per_A": 0.063}, "run_times": ["structure search with the learned potential PET-MAD and D3 (192 atoms): 820 s on 16 vCPUs (AMD EPYC).", "r²SCAN+rVV10 relaxation of a slab in our DFT code, 7 runs (96 to 192 atoms): 41 to 1,066 s each on 16 vCPUs (AMD EPYC, Intel Xeon).", "r²SCAN+rVV10 single point of a slab in our DFT code, 3 runs (192 atoms): 380 to 478 s each on 60 vCPUs (Intel Xeon).", "r²SCAN+rVV10 single point of a slab in our DFT code, 4 runs (96 atoms): 40 to 162 s each on 16 vCPUs (AMD EPYC, Intel Xeon)."]}